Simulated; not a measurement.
{"material": "amorphous SiO₂/largely crystalline HfO₂ with an oxide layer of 50% Ga and 50% Sn, at 3.6×10¹⁴ cations/cm²", "family": "thinner and thicker dipole layers between amorphous silica and largely crystalline hafnia", "design": {"dopant": "Sn", "codopant": "Ga", "share": 50, "cations": 4}, "added_cations_1e14_per_cm2": {"Ga": 1.81, "Sn": 1.81}, "method": "Learned potentials made this structure. NEP89 quenched the two films, and PET-MAD relaxed them, and then, with every mass set to 25 u, melted the middle of the stack at 5000 K, held it at 3200 K for 4.5 ps, cooled it to 1400 K in 9 ps and then to 100 K, and relaxed it. r²SCAN at 500 eV (PAW, Γ point, dipole correction) then relaxed it for up to 12 steps, towards 0.12 eV/Å. Atoms tagged 0 stayed where the potentials put them, and those tagged 2 moved as one body. The undoped stacks' and crystalline oxides' values were calculated beforehand in the DFT code, with the same PAW files. A threshold shift is the vacuum step of a blank, which is the same stack with a layer of HfO₂, less this stack's. The blank's layer has as many cations as this one. What HSE06 adds to the blank is taken from a blank with eight. No cell was tested for whether bonds still join the silica to the hafnia.", "check_against_measurements": "At this dose the method failed its check. With La, Al and Y, mean shifts from the blank were 0.165 V off, where predicting no shift gives 0.166, though the three came out in the measured order. From the stack with no layer, which wasn't the check's zero, they were 0.05 V off. The measured values were interpolated or scaled from other doses, and the other elements and quantities are unchecked at this one. No measured shift was compared for Ga. No measured shift was compared for Sn.", "limits": "There is no silicon channel, gate metal or fixed charge, and the layer was put at the interface by hand. The potentials have no explicit long-range electrostatics. PET-MAD's energies favour large dipoles more than r²SCAN's do, so it probably exaggerates differences between layers. The slab's free faces can set its gap. The melt's height is fixed by an assumed volume for each oxide, which the added thickness mostly repeats.", "note": "This is one small glass. Its step scatters from glass to glass by 0.6 to 1.2 V, depending on the layer, so only the mean of many is a prediction. A state's shares are as the DFT code divides it among the atoms, and another division would give other shares.", "zero_of_the_shifts": "The blank only adds HfO₂ to HfO₂, which should shift nothing, yet its vacuum step lies 0.21 ± 0.05 V from that of the stack with no layer, for an unknown cause. So the zero of these shifts is unsure by about that much, and those from the blank were mostly more negative than the measured ones.", "threshold_shift_of_all_cells_V": {"mean": 0.028, "standard_error": 0.079, "cells": 119, "mean_from_the_stack_with_no_layer": 0.277}, "left_out_of_the_mean_because": "the gap was under 0.2 eV", "r2SCAN": {"vacuum_step_hafnia_less_silica_eV": -1.56, "slab_gap_eV": 0.009, "highest_filled_state_shares": {"Si": 0.01, "O": 0.86, "Hf": 0.03, "Ga": 0.0, "Sn": 0.11}, "lowest_empty_state_shares": {"Si": 0.01, "O": 0.89, "Hf": 0.03, "Ga": 0.0, "Sn": 0.08}, "threshold_shift_V": -0.303, "largest_force_left_eV_per_angstrom": 0.087, "dopants": {"Ga": {"effective_coordination_number": 3.94, "oxygen_bond_angstrom": 1.841, "share_of_its_oxygens_on_Si": 0.5, "share_of_its_oxygens_on_Hf": 0.62}, "Sn": {"effective_coordination_number": 3.45, "oxygen_bond_angstrom": 1.98, "share_of_its_oxygens_on_Si": 0.57, "share_of_its_oxygens_on_Hf": 0.57}}, "Si_O_Si_bridges": 40, "oxygens_on_one_Si": 16, "O_O_bonds": 0}, "structure_from_the_learned_potentials": {"cell_angstrom": [10.5, 10.5, 28.0], "elements": "Si O Si O O O O O O Si O O O O Si Si O Si O Si O O O O Si O Si Si O O Si O O Si Si Si O O O Si O Si O O O Si Si Si Si O O O O O O O O O O O Si Si O O Si O O Si O O O O Hf O O O O O O O O O O O Hf Hf Hf O Hf O O O O O Hf Hf O O Hf O Hf O O O Hf O O O O Hf Hf O O Hf O O O O Hf Hf O O Hf Hf O O Hf O O Hf O O O Hf Hf O O O Hf O Hf O Hf O O Ga O O O O Sn Ga O O Sn", "tags": "11101010110010101110000110000110000010011010110111100110111000100001110011112122211211121222111221212222121122212221211121121112211112211221222211111111111", "positions_angstrom": [[3.434, 9.858, 11.497], [10.147, 1.419, 10.281], [4.564, 9.095, 14.178], [9.895, 1.526, 6.248], [7.79, 9.794, 15.03], [2.95, 8.216, 5.526], [4.283, 8.984, 12.593], [3.954, 6.67, 8.95], [0.452, 1.752, 14.897], [1.323, 2.814, 15.727], [7.539, 0.433, 5.479], [5.524, 9.154, 5.45], [0.667, 9.45, 14.395], [8.316, 4.594, 7.891], [8.149, 0.011, 11.715], [4.426, 3.384, 8.773], [5.138, 0.082, 14.525], [7.255, 4.408, 9.097], [2.091, 2.338, 10.469], [0.412, 2.685, 6.79], [1.203, 8.597, 7.437], [1.874, 0.763, 8.415], [1.94, 2.366, 6.374], [7.173, 5.623, 10.103], [10.107, 5.074, 12.25], [10.326, 4.081, 6.226], [7.068, 9.426, 5.921], [8.041, 10.284, 8.52], [0.317, 2.795, 8.419], [5.888, 8.182, 9.828], [3.532, 2.266, 11.236], [9.375, 7.399, 7.471], [2.1, 6.208, 7.02], [9.219, 7.242, 5.854], [4.06, 9.236, 6.18], [2.875, 1.327, 7.225], [2.921, 2.929, 15.199], [3.12, 4.274, 8.445], [8.546, 5.795, 5.528], [9.019, 2.511, 10.839], [6.87, 10.213, 12.675], [1.636, 7.568, 6.247], [9.446, 9.908, 12.508], [5.764, 4.244, 8.42], [7.899, 3.124, 9.869], [6.714, 0.286, 14.204], [8.265, 1.59, 6.356], [4.442, 8.194, 9.178], [0.625, 6.977, 10.618], [4.592, 3.084, 10.329], [7.864, 10.122, 10.14], [0.289, 7.352, 5.321], [3.415, 0.221, 6.181], [9.815, 6.113, 11.034], [3.399, 8.982, 10.142], [9.588, 9.929, 8.184], [9.749, 3.613, 11.716], [4.182, 0.786, 11.289], [8.207, 1.607, 11.878], [7.849, 1.303, 7.935], [10.303, 8.498, 8.234], [2.657, 5.803, 8.494], [1.523, 6.077, 9.616], [7.112, 9.356, 7.553], [8.732, 4.411, 6.347], [4.313, 8.902, 7.731], [8.168, 8.371, 5.319], [1.014, 1.749, 9.443], [3.257, 8.518, 14.927], [10.485, 8.212, 9.783], [4.19, 2.051, 7.871], [7.878, 3.098, 5.854], [4.233, 6.826, 15.835], [10.197, 9.768, 16.584], [0.606, 5.62, 18.986], [3.184, 7.805, 17.299], [0.714, 4.136, 22.68], [3.156, 5.286, 16.862], [4.215, 4.137, 22.68], [0.714, 9.386, 22.68], [9.466, 1.727, 20.671], [4.156, 0.298, 19.114], [8.851, 1.398, 16.747], [7.715, 9.384, 22.68], [7.12, 8.506, 16.607], [7.604, 2.932, 16.234], [6.094, 5.135, 18.224], [4.216, 9.385, 22.68], [2.407, 6.416, 18.475], [5.966, 9.702, 20.86], [5.963, 1.729, 20.671], [9.466, 9.702, 20.86], [8.435, 8.751, 18.272], [3.908, 5.743, 14.2], [2.584, 4.441, 13.697], [2.464, 8.235, 22.251], [4.212, 6.945, 22.618], [3.415, 3.054, 12.606], [9.466, 2.985, 22.253], [6.197, 10.129, 17.215], [4.216, 5.57, 21.15], [7.717, 4.136, 22.681], [7.718, 6.943, 22.621], [4.216, 1.695, 22.627], [9.532, 7.007, 18.478], [2.465, 4.454, 20.862], [5.685, 8.083, 14.874], [5.732, 4.354, 16.265], [9.466, 4.449, 20.858], [5.966, 2.985, 22.254], [9.466, 8.234, 22.251], [7.678, 0.62, 19.133], [0.715, 6.943, 22.624], [4.217, 0.323, 21.155], [2.459, 6.981, 20.666], [4.291, 5.554, 19.072], [0.716, 1.694, 22.626], [4.203, 2.354, 17.741], [9.725, 0.221, 14.944], [1.544, 8.759, 16.255], [2.467, 1.732, 20.672], [2.386, 0.001, 16.83], [9.384, 0.126, 18.258], [2.465, 2.987, 22.255], [5.928, 6.894, 17.137], [0.802, 7.929, 18.088], [2.465, 1.207, 18.294], [5.966, 4.452, 20.862], [5.966, 6.978, 20.668], [5.834, 1.16, 18.484], [7.825, 5.729, 18.968], [1.41, 2.673, 17.312], [6.783, 3.034, 18.08], [7.716, 0.32, 21.153], [0.715, 5.572, 21.15], [0.686, 0.436, 19.045], [1.199, 5.066, 12.485], [7.715, 1.693, 22.622], [0.717, 0.322, 21.154], [1.03, 6.909, 15.498], [7.718, 5.569, 21.151], [9.468, 6.978, 20.668], [5.965, 8.235, 22.25], [2.466, 9.706, 20.863], [9.249, 5.557, 13.524], [4.005, 3.662, 16.515], [8.888, 4.302, 16.155], [0.924, 4.266, 15.068], [1.262, 7.642, 11.923], [7.223, 1.77, 14.581], [6.932, 7.205, 11.254], [0.708, 9.224, 12.582], [8.825, 7.003, 16.508], [1.964, 10.329, 11.934], [9.977, 5.749, 15.338]]}, "structure_after_r2SCAN": {"cell_angstrom": [10.5, 10.5, 28.0], "elements": "Si O Si O O O O O O Si O O O O Si Si O Si O Si O O O O Si O Si Si O O Si O O Si Si Si O O O Si O Si O O O Si Si Si Si O O O O O O O O O O O Si Si O O Si O O Si O O O O Hf O O O O O O O O O O O Hf Hf Hf O Hf O O O O O Hf Hf O O Hf O Hf O O O Hf O O O O Hf Hf O O Hf O O O O Hf Hf O O Hf Hf O O Hf O O Hf O O O Hf Hf O O O Hf O Hf O Hf O O Ga O O O O Sn Ga O O Sn", "tags": "11101010110010101110000110000110000010011010110111100110111000100001110011112122211211121222111221212222121122212221211121121112211112211221222211111111111", "positions_angstrom": [[3.264, 9.686, 11.582], [10.07, 1.388, 10.254], [4.256, 8.628, 14.25], [9.895, 1.526, 6.248], [7.489, 9.133, 15.002], [2.95, 8.216, 5.526], [4.021, 8.667, 12.646], [3.954, 6.67, 8.95], [0.122, 1.19, 15.018], [1.01, 2.265, 15.798], [7.539, 0.433, 5.479], [5.524, 9.154, 5.45], [0.34, 8.914, 14.503], [8.316, 4.594, 7.891], [8.037, -0.117, 11.724], [4.426, 3.384, 8.773], [4.945, -0.416, 14.566], [7.257, 4.41, 9.078], [2.028, 2.225, 10.524], [0.412, 2.685, 6.79], [1.203, 8.597, 7.437], [1.874, 0.763, 8.415], [1.94, 2.366, 6.374], [7.084, 5.725, 9.973], [10.037, 4.925, 12.305], [10.326, 4.081, 6.226], [7.068, 9.426, 5.921], [8.041, 10.284, 8.52], [0.317, 2.795, 8.419], [5.75, 8.305, 9.912], [3.496, 2.105, 11.23], [9.375, 7.399, 7.471], [2.1, 6.208, 7.02], [9.219, 7.242, 5.854], [4.06, 9.236, 6.18], [2.875, 1.327, 7.225], [2.604, 2.352, 15.249], [3.12, 4.274, 8.445], [8.546, 5.795, 5.528], [8.93, 2.42, 10.878], [6.729, 9.922, 12.599], [1.636, 7.568, 6.247], [9.294, 9.775, 12.586], [5.764, 4.244, 8.42], [7.866, 3.184, 9.943], [6.512, -0.28, 14.195], [8.265, 1.59, 6.356], [4.32, 8.218, 9.19], [0.547, 6.861, 10.599], [4.54, 2.951, 10.317], [7.849, 9.993, 10.132], [0.289, 7.352, 5.321], [3.415, 0.221, 6.181], [9.792, 5.908, 11.029], [3.212, 8.906, 10.157], [9.588, 9.929, 8.184], [9.644, 3.438, 11.865], [4.065, 0.588, 11.345], [8.03, 1.474, 11.82], [7.849, 1.303, 7.935], [10.303, 8.498, 8.234], [2.657, 5.803, 8.494], [1.515, 6.022, 9.621], [7.112, 9.356, 7.553], [8.732, 4.411, 6.347], [4.313, 8.902, 7.731], [8.168, 8.371, 5.319], [0.965, 1.718, 9.435], [2.952, 8.077, 15.032], [10.403, 8.104, 9.777], [4.19, 2.051, 7.871], [7.878, 3.098, 5.854], [3.884, 6.354, 15.942], [9.789, 9.113, 16.665], [0.229, 4.93, 19.047], [2.8, 7.23, 17.433], [0.32, 3.36, 22.76], [2.892, 4.698, 16.909], [3.821, 3.361, 22.76], [0.321, 8.61, 22.76], [9.073, 0.951, 20.75], [3.771, -0.378, 19.186], [8.535, 0.779, 16.89], [7.321, 8.608, 22.759], [6.82, 7.863, 16.616], [7.314, 2.312, 16.32], [5.705, 4.502, 18.288], [3.822, 8.609, 22.76], [2.018, 5.771, 18.528], [5.572, 8.926, 20.94], [5.57, 0.953, 20.75], [9.072, 8.926, 20.939], [8.061, 8.068, 18.364], [3.662, 5.257, 14.333], [2.361, 3.968, 13.81], [2.07, 7.459, 22.331], [3.818, 6.169, 22.698], [3.393, 2.819, 12.646], [9.072, 2.209, 22.332], [5.901, 9.49, 17.258], [3.822, 4.794, 21.23], [7.323, 3.36, 22.76], [7.324, 6.167, 22.7], [3.823, 0.919, 22.707], [9.149, 6.315, 18.579], [2.071, 3.678, 20.942], [5.349, 7.563, 14.926], [5.452, 3.607, 16.365], [9.072, 3.673, 20.938], [5.572, 2.209, 22.333], [9.072, 7.458, 22.331], [7.282, -0.11, 19.225], [0.321, 6.167, 22.704], [3.823, -0.453, 21.234], [2.066, 6.205, 20.746], [3.901, 4.867, 19.156], [0.322, 0.918, 22.706], [3.841, 1.738, 17.87], [9.375, -0.311, 15.056], [1.178, 8.219, 16.372], [2.073, 0.956, 20.752], [1.994, -0.556, 16.95], [9.023, -0.553, 18.348], [2.071, 2.211, 22.335], [5.598, 6.253, 17.168], [0.403, 7.294, 18.238], [2.087, 0.627, 18.428], [5.573, 3.676, 20.942], [5.572, 6.202, 20.748], [5.451, 0.487, 18.555], [7.444, 5.013, 19.046], [1.108, 2.128, 17.392], [6.446, 2.345, 18.179], [7.323, -0.456, 21.233], [0.321, 4.796, 21.23], [0.319, -0.248, 19.14], [1.105, 4.873, 12.641], [7.321, 0.917, 22.702], [0.323, -0.454, 21.233], [0.774, 6.276, 15.772], [7.324, 4.793, 21.231], [9.075, 6.202, 20.748], [5.571, 7.459, 22.33], [2.072, 8.93, 20.943], [9.119, 5.439, 13.54], [3.672, 3.025, 16.608], [8.551, 3.704, 16.119], [0.607, 3.707, 15.11], [1.136, 7.489, 11.942], [7.154, 1.136, 14.644], [6.917, 7.271, 11.129], [0.558, 9.027, 12.686], [8.488, 6.365, 16.583], [1.828, 10.16, 12.119], [9.683, 5.183, 15.4]]}, "run_times": ["melt and quench of 2 cells with the learned potential PET-MAD, 64 runs (155 atoms): 1,915 to 4,981 s each on 4 vCPUs (AMD EPYC, Intel Xeon).", "r²SCAN relaxation, 128 runs (155 atoms): 108 to 999 s each on 16 vCPUs (AMD EPYC, Intel Xeon).", "HSE06 single point, 4 runs (155 atoms): 549 to 798 s each on 16 vCPUs (AMD EPYC, Intel Xeon)."]}